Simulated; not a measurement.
{"formula": "KYP2S6", "space_group": "P-1", "property": "refractive index and optical absorption", "method": {"name": "r²SCAN by independent particles, moved to HSE06's gap, without excitons, local fields, phonons or spin–orbit coupling", "program": "dft", "known_error": "In our tests on 54 crystals with direct gaps over 1.2 eV, it missed the refractive index measured below the gap by 3% on average, while Abbe numbers were about a quarter too high, and absorption near the edge was often only half the measured."}, "notes": ["Local fields, which are strong in a molecule or a molecular ion, would lower the index most along its bonds, and can halve the birefringence.", "The onsets share the error of HSE06's gap. In our tests on 150 semiconductors to which it gave 1 to 4 eV, HSE06 missed the measured gap by 0.3 eV on average, and was up to about 1 eV too narrow in ionic ones.", "Coordinates of k are in the reciprocal axes of the conventional cell.", "The remaining notes are on the crystal's structure and ground state.", "The gap in r²SCAN is typically 20 to 30% too narrow, by our tests."], "structure": {"cell": {"a": 7.116, "b": 7.31, "c": 9.282, "alpha": 86.38, "beta": 88.01, "gamma": 89.61}, "sites": [["K", "2i", 0.0258, 0.097, 0.2457], ["Y", "2i", 0.4684, 0.6184, 0.2412], ["P", "2i", 0.1512, 0.5274, 0.5263], ["P", "2i", 0.4425, 0.8908, 0.9352], ["S", "2i", 0.16, 0.5043, 0.7441], ["S", "2i", 0.2139, 0.7769, 0.4343], ["S", "2i", 0.2131, 0.7916, 0.0491], ["S", "2i", 0.3217, 0.3373, 0.4376], ["S", "2i", 0.3585, 0.3124, 0.0513], ["S", "2i", 0.406, 0.0133, 0.7383]], "relaxed_in": "r²SCAN", "starting_structure": "a guess, made by putting other elements into another crystal's structure, and relaxing or resizing it with learned potentials"}, "values": {"refractive_index_at_long_wavelengths": 2.24, "electronic_permittivity": 5.01, "refractive_index_at_589_nm": 2.34, "refractive_index_at_589_nm_by_polarisation": {"at 49° from b": 2.23, "at 35° from a": 2.32, "at 38° from c": 2.45}, "birefringence_at_long_wavelengths": 0.201, "birefringence_at_589_nm": 0.224, "abbe_number": 17, "onset_of_direct_absorption_at_1_per_μm_eV": 3.78, "onset_above_band_gap_eV": 0.25, "onset_of_direct_absorption_at_10_per_μm_eV": 4.19, "direct_absorption_at_589_nm_per_μm": 0, "efficiency_of_an_ideal_solar_cell_0.5_μm_thick_by_direct_absorption_percent": 0.4}, "ground_state": {"method": "r²SCAN", "program": "dft", "energy_above_hull_meV_per_atom": 0, "magnetic_order": "none"}, "notes_on_the_results": {"notes": ["Every transition is moved up by 0.65 eV, which makes the least direct gap 3.64 eV, as in HSE06. The band gap in HSE06 is 3.54 eV, and without phonons nothing is absorbed between the two.", "The transition across r²SCAN's least direct gap, at the zone-boundary point k = (0.5, 0, 0.5), is weak: its Kane energy 2|p|²/m is 0.09 eV, as a mean over polarisations. The first transition at that point whose mean Kane energy is 1 eV or more lies 1.00 eV higher.", "Some polarisation reaches 1 per μm at 3.72 eV, and at 3.84 eV all of them do, a spread of 0.12 eV. The first polarisation lies at 45° from a and the last at 13° from b, 77° apart.", "Up to 11 eV, the mean ε₂, smoothed by 0.1 eV, has peaks of 7.2 at 6.1 eV and 6.1 at 9.0 eV."]}, "run_times": {"this_property": ["HSE06 single point with band energies (20 atoms, 24 k-points, bands at 4 k-points): 28 s on 32 vCPUs (Intel Xeon).", "r²SCAN single point with independent-particle optics (20 atoms, 36 k-points, 18-point k-mesh for the optics, 165 bands, k·p interpolation between the k-points): 14 s on 16 vCPUs (AMD EPYC).", "r²SCAN single point with independent-particle optics (20 atoms, 36 k-points, 1 k-point for the optics, 50 empty bands): 9 s on 16 vCPUs (AMD EPYC).", "Together these used 21 vCPU-minutes."]}}